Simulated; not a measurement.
{"formula": "Sr2CaPtO6", "space_group": "P2_1/c", "property": "lattice thermal conductivity", "of": {"temperature_K": 300}, "method": {"name": "the phonons' Boltzmann equation with three-phonon, four-phonon and isotope scattering but none by electrons or spins, and wave-like tunnelling between branches, on forces from r²SCAN", "program": "The DFT code, phono3py 4.13 and FourPhonon 1.3, with our own scripts for the force constants", "known_error": "In our test on six metals, against the lattice's part in published calculations that have the electrons' scattering, three came within 15% and three were about 2 to 4 times too high, and four carbides and nitrides that we checked for their high values were 4 to 9 times too high."}, "notes": ["The crystal is taken as perfectly ordered, and any mixing of its elements on one kind of site, as in a solid solution, would usually lower the conductivity, and greatly if their masses differ widely.", "The conductivity is a mean over directions, for the perfect lattice as it is at 0 K, whether or not that survives to this temperature.", "The force constants were fitted to the forces in 70 randomly displaced supercells, without the long-range forces of Born charges, which need a gap.", "The forces are those of the ferromagnetic state that was calculated, at 0 K. Heat that the spins carry is left out, and so is their scattering of phonons. That scattering would lower the lattice's part, above all where the spins are disordered.", "In r²SCAN the crystal has no gap, or one of under 0.1 eV. Heat that electrons carry, which is most of a good metal's, is left out, and so is their scattering of phonons. In our test, InAs, InSb and black phosphorus, whose calculated gaps are under 0.1 eV, came within 13% of their measured conductivities. Cu, TiC and θ-TaN came within 15% of the lattice's part in published calculations that have that scattering, but W was 4 times as high. Al was about 2 to 3.5 times as high as published even without it. TiN, HfN, TaC and NbC, which were checked for their high values, were 4 to 9 times as high as published lattice parts.", "The strongest bonds set the cubic forces' share, which says little of a loosely held atom.", "The carriers' medians are weighted by the heat that each mode carries, and that of the free path needn't be the product of the other two. These medians follow whichever modes still carry the heat, so more scattering can raise them.", "Branches are counted from the lowest at each wavevector.", "The phonons' mesh has 405 wavevectors, and a listed mode's share of the heat is that of all its equivalent wavevectors together. The modes nearest Γ also stand for the longer waves that the mesh misses, so their shares, and those of the lowest frequencies, depend on the mesh.", "Tunnelling between branches is in the conductivity, and is left out of the shares of the heat and of the medians.", "An element's sites are numbered in the order in which the structure lists them.", "The heat capacity and the diffusivity too are the vibrations' alone.", "The supercells' electrons are smeared by 0.2 eV, which weakens any anomaly that comes from the Fermi surface.", "Wavevectors q are in the reciprocal axes of the conventional cell.", "The values leave out spin–orbit coupling.", "The remaining notes are on the crystal's structure and ground state.", "Without a U, r²SCAN can turn an insulating oxide or halide with moments into a metal.", "The magnetic orders were compared without spin–orbit coupling, which is strong on Pt, and can change which is lowest.", "r²SCAN can give a metal moments that are too large, or that the real one lacks, and can choose the wrong order."], "caution": "The crystal's structure or ground state is in some doubt; see the notes after the results.", "structure": {"cell": {"a": 5.76, "b": 5.857, "c": 9.974, "beta": 124.85}, "sites": [["Sr", "4e", 0.2597, 0.0439, 0.75], ["Ca", "2a", 0, 0, 0], ["Pt", "2d", 0.5, 0, 0.5], ["O", "4e", 0.1921, 0.0215, 0.2696], ["O", "4e", 0.2682, 0.6917, 0.0391], ["O", "4e", 0.3558, 0.229, 0.0436]], "relaxed_in": "r²SCAN", "starting_structure": "a calculated one from the Alexandria database"}, "values": {"conductivity_W_per_m_K": 2.5, "conductivity_by_axis_W_per_m_K": {"a": 2.3, "b": 2.4, "c": 2.6}, "principal_conductivities_W_per_m_K": [2.3, 2.4, 2.8], "isotopically_pure_conductivity_W_per_m_K": 2.5, "conductivity_in_100_nm_grains_W_per_m_K": 1.9, "conductivity_by_axis_within_one_100_nm_grain_W_per_m_K": {"a": 1.8, "b": 1.8, "c": 2.0}, "frequency_below_which_heat_is_carried_in_100_nm_grains_cm-1": {"50%": 57, "90%": 147}, "percent_of_heat_by_the_lowest_three_branches_in_100_nm_grains": 69, "lattice_thermal_diffusivity_mm2_per_s": 1.0, "isochoric_heat_capacity_MJ_per_m3_K": 2.45, "heat_carriers": {"median_free_path_nm": 25, "median_speed_km_per_s": 2.7, "median_lifetime_ps": 8.9, "percent_of_heat_capacity_that_carries_half_the_heat": 0.49}, "frequency_below_which_heat_is_carried_cm-1": {"50%": 53, "90%": 132}, "percent_of_heat_by_frequency_cm-1": {"0 to 50": 48, "50 to 100": 38, "100 to 150": 8, "150 to 200": 1, "200 to 250": 1, "250 to 300": 1, "over 300": 4}, "percent_of_heat_by_branch": {"1": 22, "2": 25, "3": 29, "4": 4, "5": 3, "6": 1, "7 to 60": 16}, "modes_that_carry_the_most_heat": [{"branch": 3, "at": "q = (1/9, 1/9, −1/5)", "equivalent_wavevectors": 4, "frequency_cm-1": 53, "speed_km_per_s": 5.0, "lifetime_ps": 15, "percent_of_heat": 3.7}, {"branch": 3, "at": "q = (0, 1/9, 1/5)", "equivalent_wavevectors": 4, "frequency_cm-1": 57, "speed_km_per_s": 5.1, "lifetime_ps": 14, "percent_of_heat": 3.6}, {"branch": 3, "at": "q = (0, 1/9, 0)", "equivalent_wavevectors": 2, "frequency_cm-1": 33, "speed_km_per_s": 5.0, "lifetime_ps": 26, "percent_of_heat": 3.5}, {"branch": 3, "at": "q = (1/9, 0, −1/5)", "equivalent_wavevectors": 2, "frequency_cm-1": 40, "speed_km_per_s": 5.3, "lifetime_ps": 18, "percent_of_heat": 3.1}, {"branch": 3, "at": "q = (0, 0, 1/5)", "equivalent_wavevectors": 2, "frequency_cm-1": 48, "speed_km_per_s": 5.5, "lifetime_ps": 14, "percent_of_heat": 2.8}, {"branch": 3, "at": "q = (1/9, 0, 0)", "equivalent_wavevectors": 2, "frequency_cm-1": 41, "speed_km_per_s": 5.0, "lifetime_ps": 17, "percent_of_heat": 2.7}, {"branch": 3, "at": "q = (1/9, 1/9, 0)", "equivalent_wavevectors": 4, "frequency_cm-1": 56, "speed_km_per_s": 5.0, "lifetime_ps": 9.5, "percent_of_heat": 2.5}, {"branch": 2, "at": "q = (1/9, 1/9, 0)", "equivalent_wavevectors": 4, "frequency_cm-1": 30, "speed_km_per_s": 3.1, "lifetime_ps": 22, "percent_of_heat": 2.2}], "heat_capacity_weighted_anharmonic_linewidth_percent_of_frequency": 3.0, "cubic_forces_at_classical_thermal_displacements_percent_of_harmonic": 15, "four_phonon_percent_of_heat_carrying_phonons_scattering": 10, "tunnelling_percent_of_conductivity": 11}, "ground_state": {"method": "r²SCAN", "program": "dft", "energy_above_hull_meV_per_atom": 26, "magnetic_order": "ferromagnetic"}, "notes_on_the_results": {"notes": ["The direction of the lowest principal value lies 1° from a.", "The conductivity would be 11% higher without four-phonon scattering, and unchanged in the relaxation-time approximation.", "Our own correction for the longest sound waves, which phono3py's mesh samples poorly, gives 15% of the conductivity.", "The grains' walls are taken to scatter every phonon. The conductivity in grains includes 0.28 W/(m K) of tunnelling, which was calculated again with the walls' scattering added to the modes' widths. The values by axis within one grain include tunnelling.", "Tunnelling isn't calculated again for the mean values without four-phonon scattering and with one isotope of each element, but is held at 0.28 W/(m K).", "By the fitted force constants, the lowest optical mode at Γ is 78 cm⁻¹, with 48% of its kinetic energy on Sr, 34% on Pt and 15% on O; and the lowest mode of the waves that double the cell, at q = (1/2, 0, 0), is 51 cm⁻¹, with 58% of its kinetic energy on Sr and 35% on O (18% on O1). A mode can be low because its atoms are heavy, so these shares needn't show which atom is held most loosely.", "A separate calculation of its harmonic spectrum, by frozen waves, found no imaginary mode at its own wavevectors.", "The remaining notes are on the crystal's structure and ground state.", "Spin–orbit coupling takes the ground state's density of states at the Fermi level from 0.38 to 0.26 per eV per atom.", "By the formula's charges, its Pt has four 5d electrons, and in an octahedron spin–orbit coupling usually leaves such an ion with no moment (J = 0). So the real crystal may well have no moments on Pt, and no order of them. In our tests K₂OsBr₆ and Ba₂YIrO₆ kept their moments even with the coupling, though both are really non-magnetic (Warzanowski et al., doi:10.1103/PhysRevB.108.125120, 2023; and Hammerath et al., arXiv:1707.06027, 2017)."]}, "run_times": {"this_property": ["Drawing of randomly displaced supercells: 2 s on 4 vCPUs (AMD EPYC).", "r²SCAN single point, 74 runs (spin-polarised): from 53 s (60 atoms, 30 k-points) to 4.0 min (100 atoms, 36 k-points) on 16 vCPUs, summing to 2.1 h.", "phono3py and FourPhonon, phonon Boltzmann transport with three-phonon scattering and randomly sampled four-phonon processes, after a fit of force constants to given forces (20 atoms, 405 three-phonon q-points): 5.2 min on 16 vCPUs (AMD EPYC).", "Together these used 35 vCPU-hours."]}}